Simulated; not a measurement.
{"material": "amorphous Si₀.₈Ga₀.₂O₁.₉ on Ge", "family": "amorphous insulators on silicon, germanium and other cubic channels", "design": {"channel": "Ge", "host": "Si", "guest": "Ga", "share": 0.2, "nitrogen": 0}, "what": "one periodic stack of amorphous Si₀.₈Ga₀.₂O₁.₉ and Ge(001), with two interfaces", "formula": "Ga10Ge88O111Si40", "method": "A stack is periodic, with two abrupt interfaces on Ge(001), and has no native oxide, interlayer, hydrogen or fixed charge. The insulator has just enough extra anions to take the electrons of the faces' cut bonds. The insulator was melted and quenched between the faces by the learned potential PET-MAD, with every mass set to 25 u, under restraints that keep the channel whole, its back bonds free of anions, the anions apart and the film unpolarised. Then r²SCAN relaxed it for up to about eight steps at one k-point, with the channel's inner planes held, and lined up the two sides by the potentials at their atoms. The insulator's edges are medians over 6 cells of the glass alone, which PET-MAD quenched and r²SCAN relaxed. They are from PBE0 with 1/ε∞ of exact exchange, in one snapshot of PET-MAD's zero-point and 300 K vibrations. The channel's edges are HSE06's at r²SCAN's lattice, with the valence edge raised as spin–orbit coupling raises r²SCAN's. The code is our DFT code, but for the channel's lattice and spin–orbit shift and the glass's ε∞, which are VASP's.", "check_against_measurements": {"summary": "This method failed its check, against internal photoemission from one group on 12 channels and photoemission from seven groups on silicon. Between channels, a change in the insulator's conduction edge over the channel's valence edge was 0.68 eV off (root mean square), where 0.5 was allowed and predicting no change gives 0.70. A change of insulator was 0.69 eV off for electrons, against 0.64, and 0.87 for holes, against 0.92. Without silica, both were about twice as far off as predicting no change. Against internal photoemission, the conduction edges of insulators other than silica lay 0.5 eV too low on silicon, on average, and 0.5 eV too high on germanium. Barriers for holes were 0.7 eV too high on average, and Al₂O₃'s and HfO₂'s on silicon 0.9 to 2.3 eV too high. Nine of the alloy channels weren't compared, SiGe among them. The channel's gap, which the barrier for electrons subtracts, is unchecked, as are the density, the permittivity and the bonds.", "properties": {}}, "caveats": ["The potential feels no long-range field, and it sets where the ions near the interface end up, and so the interface's dipole. Melting eight pairs again in r²SCAN moved their mean barriers by up to 0.7 eV, and the standard errors leave that out.", "A stack has a gap if r²SCAN gives it over 0.3 eV at its one k-point. The others are averaged in, and the mean is unsound if they are the majority.", "By our own rule, a cell is partly crystallised if its cations' strongest Bragg peak is over half a perfect crystal's. Glassy ones have 0.15 to 0.4 of it, and some lie between.", "The hybrid's gaps of these glasses can miss those of real films by about 2 eV either way. Silica's is 9.9 eV against a measured 8.9 (Afanas'ev and Stesmans, 2000)."], "this_stack": {"electron_barrier_ev": 2.062, "hole_barrier_ev": 5.539, "r2scan_gap_at_one_k_point_ev": 0.833}, "mean_of_all_stacks": {"electron_barrier_ev": 3.318, "hole_barrier_ev": 4.284, "percent_with_a_gap": 90.0}, "partly_crystallised": false, "strongest_bragg_peak_of_the_cations": 0.162, "mean_atom_of_the_channel_faces": {"bonds_to_insulator_anions": 2.0, "bonds_to_insulator_cations": 0.125, "bonds_along_the_face": 0.0, "share_with_under_four_bonds": 0.062}, "largest_force_left_ev_angstrom": 0.159, "quench_ps": 13.8, "structure_from_learned_potential": {"lattice_angstrom": [[11.361, 0.0, 0.0], [0.0, 11.361, 0.0], [0.0, 0.0, 34.479]], "sites_fractional": [["Ge", 0.9954, 0.0188, 0.4155], ["Ge", 0.2056, 0.2303, 0.4146], ["Ge", 0.9624, 0.497, 0.4087], ["Ge", 0.2475, 0.7336, 0.4183], ["Ge", 0.5105, 0.0195, 0.407], ["Ge", 0.7602, 0.267, 0.4155], ["Ge", 0.5624, 0.5091, 0.4489], ["Ge", 0.7396, 0.7491, 0.4028], ["Ge", 0.1217, 0.3855, 0.3727], ["Ge", 0.3567, 0.1262, 0.3725], ["Ge", 0.1105, 0.8618, 0.3771], ["Ge", 0.3965, 0.6161, 0.3771], ["Ge", 0.6051, 0.3844, 0.3806], ["Ge", 0.868, 0.1304, 0.3709], ["Ge", 0.62, 0.8869, 0.3656], ["Ge", 0.8638, 0.625, 0.3622], ["Ge", 0.0, 0.2548, 0.3308], ["Ge", 0.2392, 0.9906, 0.3324], ["Ge", 0.9991, 0.7509, 0.3286], ["Ge", 0.2561, 0.5082, 0.3324], ["Ge", 0.4911, 0.2518, 0.3336], ["Ge", 0.7551, 0.0037, 0.3282], ["Ge", 0.4942, 0.748, 0.3298], ["Ge", 0.7348, 0.4901, 0.3299], ["Ge", 0.125, 0.125, 0.2883], ["Ge", 0.375, 0.375, 0.2883], ["Ge", 0.125, 0.625, 0.2883], ["Ge", 0.375, 0.875, 0.2883], ["Ge", 0.625, 0.125, 0.2883], ["Ge", 0.875, 0.375, 0.2883], ["Ge", 0.625, 0.625, 0.2883], ["Ge", 0.875, 0.875, 0.2883], ["Ge", 0.0, 0.0, 0.2471], ["Ge", 0.25, 0.25, 0.2471], ["Ge", 0.0, 0.5, 0.2471], ["Ge", 0.25, 0.75, 0.2471], ["Ge", 0.5, 0.0, 0.2471], ["Ge", 0.75, 0.25, 0.2471], ["Ge", 0.5, 0.5, 0.2471], ["Ge", 0.75, 0.75, 0.2471], ["Ge", 0.125, 0.375, 0.2059], ["Ge", 0.375, 0.125, 0.2059], ["Ge", 0.125, 0.875, 0.2059], ["Ge", 0.375, 0.625, 0.2059], ["Ge", 0.625, 0.375, 0.2059], ["Ge", 0.875, 0.125, 0.2059], ["Ge", 0.625, 0.875, 0.2059], ["Ge", 0.875, 0.625, 0.2059], ["Ge", 0.0, 0.25, 0.1647], ["Ge", 0.25, 0.0, 0.1647], ["Ge", 0.0, 0.75, 0.1647], ["Ge", 0.25, 0.5, 0.1647], ["Ge", 0.5, 0.25, 0.1647], ["Ge", 0.75, 0.0, 0.1647], ["Ge", 0.5, 0.75, 0.1647], ["Ge", 0.75, 0.5, 0.1647], ["Ge", 0.125, 0.125, 0.1236], ["Ge", 0.375, 0.375, 0.1236], ["Ge", 0.125, 0.625, 0.1236], ["Ge", 0.375, 0.875, 0.1236], ["Ge", 0.625, 0.125, 0.1236], ["Ge", 0.875, 0.375, 0.1236], ["Ge", 0.625, 0.625, 0.1236], ["Ge", 0.875, 0.875, 0.1236], ["Ge", 0.9998, 0.0031, 0.0835], ["Ge", 0.2547, 0.2483, 0.0791], ["Ge", 0.0075, 0.4938, 0.0803], ["Ge", 0.2572, 0.7441, 0.0838], ["Ge", 0.5059, 0.9945, 0.0809], ["Ge", 0.7569, 0.2423, 0.081], ["Ge", 0.5096, 0.4895, 0.0842], ["Ge", 0.7523, 0.7498, 0.0834], ["Ge", 0.1375, 0.3817, 0.0336], ["Ge", 0.3854, 0.1162, 0.0389], ["Ge", 0.1376, 0.8814, 0.0484], ["Ge", 0.3876, 0.6181, 0.0455], ["Ge", 0.6337, 0.3669, 0.0415], ["Ge", 0.8868, 0.1264, 0.0375], ["Ge", 0.6423, 0.8789, 0.0388], ["Ge", 0.8805, 0.6261, 0.0446], ["Ge", 0.0324, 0.229, 0.9935], ["Ge", 0.2344, 0.0097, 0.0022], ["Ge", 0.0086, 0.7645, 0.0108], ["Ge", 0.308, 0.4834, 0.9956], ["Ge", 0.4993, 0.2536, 0.9999], ["Ge", 0.7946, 0.9731, 0.9964], ["Ge", 0.5385, 0.7174, 0.0084], ["Ge", 0.7463, 0.5106, 0.0047], ["O", 0.8773, 0.3714, 0.4183], ["O", 0.2754, 0.566, 0.7622], ["O", 0.9999, 0.2593, 0.9445], ["Si", 0.9892, 0.5395, 0.7823], ["O", 0.3729, 0.5312, 0.9507], ["O", 0.6097, 0.9752, 0.8261], ["O", 0.068, 0.6374, 0.759], ["O", 0.2985, 0.2149, 0.6025], ["Si", 0.9424, 0.0465, 0.5038], ["O", 0.4799, 0.1362, 0.7973], ["Si", 0.2011, 0.6807, 0.749], ["O", 0.5927, 0.4803, 0.6511], ["O", 0.7851, 0.6321, 0.509], ["O", 0.4384, 0.4086, 0.7808], ["Si", 0.5712, 0.6893, 0.8091], ["O", 0.8482, 0.4109, 0.5135], ["Ga", 0.4966, 0.9122, 0.8558], ["Si", 0.8194, 0.653, 0.4643], ["O", 0.8765, 0.2102, 0.8824], ["Ga", 0.5921, 0.0594, 0.9461], ["O", 0.5101, 0.2873, 0.5769], ["O", 0.1132, 0.9532, 0.817], ["O", 0.7757, 0.8504, 0.5917], ["Si", 0.2206, 0.8646, 0.8146], ["O", 0.0116, 0.3524, 0.684], ["O", 0.4306, 0.4401, 0.7047], ["O", 0.1242, 0.1063, 0.9859], ["O", 0.2156, 0.3084, 0.458], ["Si", 0.3433, 0.8068, 0.5426], ["Si", 0.3134, 0.5902, 0.489], ["O", 0.4225, 0.2972, 0.4922], ["O", 0.3465, 0.0677, 0.4696], ["O", 0.2169, 0.7602, 0.8457], ["O", 0.8346, 0.6666, 0.9463], ["O", 0.3435, 0.9535, 0.8228], ["Si", 0.3917, 0.0286, 0.7837], ["Si", 0.5348, 0.0792, 0.6549], ["Si", 0.8417, 0.844, 0.8612], ["O", 0.5076, 0.9878, 0.6205], ["Si", 0.5239, 0.9007, 0.7208], ["O", 0.4758, 0.205, 0.6488], ["O", 0.9754, 0.5255, 0.9075], ["O", 0.5635, 0.6203, 0.9096], ["Si", 0.7376, 0.5003, 0.5213], ["O", 0.277, 0.4668, 0.5082], ["Si", 0.2119, 0.1963, 0.7609], ["O", 0.8496, 0.9939, 0.5365], ["O", 0.6912, 0.6226, 0.4378], ["O", 0.2328, 0.8006, 0.7728], ["O", 0.4593, 0.7473, 0.9619], ["O", 0.634, 0.4617, 0.4916], ["O", 0.5713, 0.1276, 0.4376], ["O", 0.8261, 0.7851, 0.4457], ["O", 0.7459, 0.0186, 0.9506], ["O", 0.2508, 0.8556, 0.4516], ["O", 0.4618, 0.7787, 0.7096], ["Si", 0.7674, 0.1457, 0.6267], ["O", 0.6774, 0.7503, 0.7859], ["O", 0.8553, 0.7762, 0.7394], ["O", 0.7304, 0.7595, 0.8753], ["O", 0.263, 0.9311, 0.9593], ["O", 0.816, 0.4469, 0.9633], ["Si", 0.3876, 0.5388, 0.7893], ["O", 0.5555, 0.2127, 0.9542], ["O", 0.8537, 0.2377, 0.7318], ["O", 0.7803, 0.6459, 0.6296], ["O", 0.3504, 0.6988, 0.8994], ["Si", 0.4538, 0.4854, 0.6613], ["Si", 0.6042, 0.1946, 0.5577], ["O", 0.0814, 0.3004, 0.5968], ["O", 0.8136, 0.9856, 0.8639], ["O", 0.7584, 0.5228, 0.8918], ["Si", 0.3639, 0.9278, 0.4674], ["Si", 0.8024, 0.878, 0.712], ["O", 0.2271, 0.8731, 0.559], ["O", 0.4704, 0.8977, 0.437], ["O", 0.0067, 0.8965, 0.5818], ["Ga", 0.4813, 0.1517, 0.4824], ["O", 0.3089, 0.6798, 0.5257], ["Si", 0.1153, 0.9586, 0.5583], ["Si", 0.1812, 0.2176, 0.5763], ["O", 0.8777, 0.9958, 0.722], ["O", 0.2785, 0.0669, 0.7587], ["O", 0.3974, 0.6144, 0.6592], ["Si", 0.4745, 0.8483, 0.6187], ["Si", 0.6184, 0.1001, 0.8056], ["Ga", 0.6885, 0.1981, 0.7194], ["O", 0.6872, 0.499, 0.5646], ["O", 0.9144, 0.0087, 0.4597], ["O", 0.4719, 0.9329, 0.7626], ["O", 0.9122, 0.8713, 0.9829], ["O", 0.0685, 0.345, 0.8763], ["O", 0.446, 0.5927, 0.47], ["Si", 0.2857, 0.3278, 0.4982], ["O", 0.8648, 0.0506, 0.6141], ["Si", 0.8166, 0.273, 0.5058], ["Si", 0.8269, 0.1209, 0.8504], ["O", 0.4926, 0.0164, 0.6945], ["Si", 0.2756, 0.6428, 0.8637], ["O", 0.4873, 0.632, 0.7769], ["O", 0.3069, 0.2786, 0.739], ["Ga", 0.0975, 0.1037, 0.8321], ["Si", 0.6706, 0.6261, 0.8787], ["Si", 0.9853, 0.309, 0.7272], ["Si", 0.8173, 0.7315, 0.782], ["Si", 0.4388, 0.6385, 0.9298], ["O", 0.1796, 0.5557, 0.882], ["Ga", 0.9536, 0.7692, 0.9362], ["O", 0.9317, 0.1889, 0.5102], ["O", 0.3714, 0.3423, 0.9943], ["O", 0.0857, 0.1204, 0.8838], ["O", 0.0811, 0.2057, 0.7393], ["O", 0.8073, 0.846, 0.6665], ["Si", 0.358, 0.7327, 0.6809], ["Si", 0.4357, 0.3436, 0.7386], ["Si", 0.8733, 0.9469, 0.5802], ["O", 0.4926, 0.7658, 0.8386], ["Si", 0.0602, 0.4858, 0.872], ["O", 0.0743, 0.7187, 0.9672], ["Si", 0.7398, 0.7809, 0.6309], ["O", 0.3595, 0.8306, 0.6467], ["O", 0.7514, 0.2405, 0.4657], ["O", 0.2189, 0.624, 0.4547], ["O", 0.0706, 0.9921, 0.5149], ["O", 0.8753, 0.8105, 0.8165], ["Si", 0.8477, 0.5373, 0.9277], ["O", 0.6235, 0.5993, 0.99], ["O", 0.2349, 0.7129, 0.7042], ["O", 0.8579, 0.595, 0.7848], ["O", 0.1831, 0.2135, 0.8062], ["O", 0.5104, 0.9775, 0.9834], ["O", 0.5538, 0.2675, 0.7311], ["O", 0.0286, 0.517, 0.827], ["O", 0.5459, 0.1049, 0.5284], ["O", 0.5949, 0.7833, 0.6343], ["O", 0.6277, 0.5867, 0.8361], ["O", 0.1367, 0.0832, 0.5794], ["O", 0.6817, 0.1175, 0.6682], ["Ga", 0.9859, 0.2994, 0.6362], ["O", 0.4059, 0.8818, 0.5093], ["O", 0.9342, 0.577, 0.453], ["O", 0.4407, 0.7981, 0.577], ["Ga", 0.87, 0.094, 0.7624], ["O", 0.7209, 0.2535, 0.5401], ["O", 0.4956, 0.9642, 0.906], ["Ga", 0.4133, 0.9032, 0.949], ["O", 0.6591, 0.1349, 0.5975], ["O", 0.8301, 0.2692, 0.6351], ["Si", 0.0111, 0.2327, 0.8986], ["O", 0.351, 0.561, 0.8341], ["O", 0.7035, 0.177, 0.8343], ["O", 0.2155, 0.2605, 0.5333], ["O", 0.9545, 0.823, 0.8883], ["Ga", 0.6788, 0.5384, 0.6132], ["O", 0.6981, 0.1013, 0.7647], ["O", 0.9877, 0.4154, 0.7582], ["O", 0.1036, 0.1222, 0.4294], ["O", 0.9237, 0.1189, 0.8123], ["O", 0.3854, 0.4075, 0.6293], ["Si", 0.4184, 0.2797, 0.6126], ["O", 0.664, 0.8933, 0.7215]]}, "structure_after_r2scan": {"lattice_angstrom": [[11.361, 0.0, 0.0], [0.0, 11.361, 0.0], [0.0, 0.0, 34.479]], "sites_fractional": [["Ge", 0.9955, 0.0227, 0.4143], ["Ge", 0.2105, 0.2285, 0.4112], ["Ge", 0.9636, 0.4921, 0.4066], ["Ge", 0.2567, 0.7363, 0.4171], ["Ge", 0.523, 0.0293, 0.4079], ["Ge", 0.7427, 0.2846, 0.4153], ["Ge", 0.5474, 0.481, 0.472], ["Ge", 0.7521, 0.7413, 0.407], ["Ge", 0.1211, 0.3823, 0.3714], ["Ge", 0.3628, 0.1214, 0.372], ["Ge", 0.1109, 0.8619, 0.3754], ["Ge", 0.3999, 0.6057, 0.3748], ["Ge", 0.5922, 0.3993, 0.3744], ["Ge", 0.8589, 0.1356, 0.3717], ["Ge", 0.6305, 0.8838, 0.3699], ["Ge", 0.8635, 0.6228, 0.3619], ["Ge", 0.9967, 0.2531, 0.3306], ["Ge", 0.2407, 0.9907, 0.3317], ["Ge", 0.9981, 0.7485, 0.3279], ["Ge", 0.2548, 0.5043, 0.331], ["Ge", 0.4943, 0.2499, 0.3315], ["Ge", 0.7546, 0.0021, 0.3283], ["Ge", 0.4991, 0.7493, 0.3311], ["Ge", 0.7356, 0.4888, 0.3281], ["Ge", 0.125, 0.125, 0.2883], ["Ge", 0.375, 0.375, 0.2883], ["Ge", 0.125, 0.625, 0.2883], ["Ge", 0.375, 0.875, 0.2883], ["Ge", 0.625, 0.125, 0.2883], ["Ge", 0.875, 0.375, 0.2883], ["Ge", 0.625, 0.625, 0.2883], ["Ge", 0.875, 0.875, 0.2883], ["Ge", 0.0, 0.0, 0.2471], ["Ge", 0.25, 0.25, 0.2471], ["Ge", 0.0, 0.5, 0.2471], ["Ge", 0.25, 0.75, 0.2471], ["Ge", 0.5, 0.0, 0.2471], ["Ge", 0.75, 0.25, 0.2471], ["Ge", 0.5, 0.5, 0.2471], ["Ge", 0.75, 0.75, 0.2471], ["Ge", 0.125, 0.375, 0.2059], ["Ge", 0.375, 0.125, 0.2059], ["Ge", 0.125, 0.875, 0.2059], ["Ge", 0.375, 0.625, 0.2059], ["Ge", 0.625, 0.375, 0.2059], ["Ge", 0.875, 0.125, 0.2059], ["Ge", 0.625, 0.875, 0.2059], ["Ge", 0.875, 0.625, 0.2059], ["Ge", 0.0, 0.25, 0.1647], ["Ge", 0.25, 0.0, 0.1647], ["Ge", 0.0, 0.75, 0.1647], ["Ge", 0.25, 0.5, 0.1647], ["Ge", 0.5, 0.25, 0.1647], ["Ge", 0.75, 0.0, 0.1647], ["Ge", 0.5, 0.75, 0.1647], ["Ge", 0.75, 0.5, 0.1647], ["Ge", 0.125, 0.125, 0.1236], ["Ge", 0.375, 0.375, 0.1236], ["Ge", 0.125, 0.625, 0.1236], ["Ge", 0.375, 0.875, 0.1236], ["Ge", 0.625, 0.125, 0.1236], ["Ge", 0.875, 0.375, 0.1236], ["Ge", 0.625, 0.625, 0.1236], ["Ge", 0.875, 0.875, 0.1236], ["Ge", 0.9992, 0.0034, 0.0833], ["Ge", 0.2535, 0.2495, 0.0794], ["Ge", 0.0055, 0.4955, 0.0804], ["Ge", 0.2546, 0.746, 0.0839], ["Ge", 0.5044, 0.9954, 0.0809], ["Ge", 0.7549, 0.2447, 0.0811], ["Ge", 0.5076, 0.4916, 0.0838], ["Ge", 0.7521, 0.7495, 0.0834], ["Ge", 0.1349, 0.3822, 0.0338], ["Ge", 0.3822, 0.1179, 0.0389], ["Ge", 0.1351, 0.8816, 0.0468], ["Ge", 0.3836, 0.6197, 0.0448], ["Ge", 0.6306, 0.3683, 0.0406], ["Ge", 0.8845, 0.1278, 0.0373], ["Ge", 0.6399, 0.8777, 0.0388], ["Ge", 0.8783, 0.6263, 0.0432], ["Ge", 0.031, 0.2307, 0.9942], ["Ge", 0.2306, 0.0134, 0.0014], ["Ge", 0.0054, 0.765, 0.0093], ["Ge", 0.306, 0.4817, 0.9963], ["Ge", 0.4949, 0.2553, 0.9994], ["Ge", 0.7902, 0.9754, 0.9971], ["Ge", 0.5348, 0.7178, 0.0081], ["Ge", 0.7403, 0.514, 0.0037], ["O", 0.8786, 0.3643, 0.4139], ["O", 0.2606, 0.5718, 0.7633], ["O", 0.997, 0.2684, 0.9453], ["Si", 0.9783, 0.5511, 0.7798], ["O", 0.3587, 0.5373, 0.9503], ["O", 0.6014, 0.9814, 0.8236], ["O", 0.0575, 0.6477, 0.756], ["O", 0.2968, 0.2426, 0.5963], ["Si", 0.9405, 0.0503, 0.5032], ["O", 0.4658, 0.1475, 0.8], ["Si", 0.1928, 0.6883, 0.748], ["O", 0.5975, 0.4778, 0.652], ["O", 0.8221, 0.6391, 0.5112], ["O", 0.4262, 0.4148, 0.7797], ["Si", 0.5583, 0.6963, 0.8064], ["O", 0.8573, 0.4167, 0.5125], ["Ga", 0.5011, 0.9139, 0.8566], ["Si", 0.845, 0.6482, 0.4649], ["O", 0.8629, 0.2149, 0.8851], ["Ga", 0.5914, 0.0623, 0.9467], ["O", 0.5162, 0.3062, 0.576], ["O", 0.1001, 0.9611, 0.8159], ["O", 0.7763, 0.8536, 0.5925], ["Si", 0.2088, 0.873, 0.8134], ["O", 0.9984, 0.3585, 0.6816], ["O", 0.4207, 0.4473, 0.703], ["O", 0.1265, 0.1137, 0.9834], ["O", 0.2219, 0.3135, 0.4536], ["Si", 0.3313, 0.8117, 0.5448], ["Si", 0.3005, 0.6008, 0.4953], ["O", 0.4138, 0.3144, 0.4953], ["O", 0.3498, 0.0763, 0.4721], ["O", 0.2052, 0.7646, 0.8432], ["O", 0.8199, 0.6777, 0.944], ["O", 0.3286, 0.9611, 0.8215], ["Si", 0.3778, 0.0412, 0.7847], ["Si", 0.5233, 0.0957, 0.6525], ["Si", 0.826, 0.8513, 0.8606], ["O", 0.4867, 0.0061, 0.6184], ["Si", 0.5154, 0.9212, 0.7202], ["O", 0.4655, 0.222, 0.6463], ["O", 0.9603, 0.5404, 0.9038], ["O", 0.5457, 0.6252, 0.9069], ["Si", 0.7678, 0.517, 0.5297], ["O", 0.2484, 0.4736, 0.5075], ["Si", 0.1971, 0.2074, 0.7604], ["O", 0.848, 0.9978, 0.5361], ["O", 0.7194, 0.6177, 0.4407], ["O", 0.2209, 0.8102, 0.7711], ["O", 0.4522, 0.7506, 0.9613], ["O", 0.6334, 0.4996, 0.5165], ["O", 0.5655, 0.1576, 0.4344], ["O", 0.8591, 0.7793, 0.4447], ["O", 0.7438, 0.0175, 0.9504], ["O", 0.2829, 0.8786, 0.4372], ["O", 0.4575, 0.7969, 0.7099], ["Si", 0.7586, 0.1555, 0.6258], ["O", 0.6631, 0.7561, 0.7823], ["O", 0.8436, 0.7923, 0.7382], ["O", 0.7105, 0.7698, 0.8735], ["O", 0.2594, 0.9355, 0.9582], ["O", 0.8081, 0.4558, 0.9609], ["Si", 0.3755, 0.5444, 0.7891], ["O", 0.5548, 0.2152, 0.954], ["O", 0.8392, 0.2524, 0.7311], ["O", 0.7666, 0.6665, 0.6411], ["O", 0.3359, 0.7049, 0.8989], ["Si", 0.4581, 0.4953, 0.6609], ["Si", 0.6057, 0.2088, 0.5569], ["O", 0.0746, 0.3166, 0.5945], ["O", 0.799, 0.9928, 0.8643], ["O", 0.744, 0.5323, 0.8901], ["Si", 0.3768, 0.9386, 0.4667], ["Si", 0.7936, 0.8999, 0.7128], ["O", 0.2274, 0.8935, 0.5622], ["O", 0.5051, 0.9244, 0.4461], ["O", 0.0046, 0.9091, 0.5835], ["Ga", 0.479, 0.1712, 0.4807], ["O", 0.2839, 0.6823, 0.5341], ["Si", 0.1121, 0.9735, 0.5604], ["Si", 0.1735, 0.2327, 0.5737], ["O", 0.8692, 0.0152, 0.7244], ["O", 0.2669, 0.0803, 0.7583], ["O", 0.415, 0.6293, 0.6601], ["Si", 0.4652, 0.8643, 0.6183], ["Si", 0.6048, 0.1116, 0.8069], ["Ga", 0.6751, 0.2082, 0.7191], ["O", 0.7753, 0.5113, 0.5767], ["O", 0.9182, 0.0093, 0.4592], ["O", 0.4613, 0.9538, 0.7614], ["O", 0.9082, 0.8751, 0.9828], ["O", 0.048, 0.3531, 0.8748], ["O", 0.437, 0.5924, 0.4832], ["Si", 0.2719, 0.3374, 0.4965], ["O", 0.8562, 0.0612, 0.6129], ["Si", 0.8157, 0.283, 0.5054], ["Si", 0.8129, 0.1292, 0.8524], ["O", 0.4828, 0.0324, 0.6922], ["Si", 0.2638, 0.6492, 0.8627], ["O", 0.4741, 0.6365, 0.7748], ["O", 0.29, 0.2915, 0.738], ["Ga", 0.0846, 0.1111, 0.8323], ["Si", 0.6547, 0.6336, 0.8771], ["Si", 0.9723, 0.3195, 0.7253], ["Si", 0.8039, 0.7429, 0.7801], ["Si", 0.4244, 0.6441, 0.9296], ["O", 0.1677, 0.5588, 0.8791], ["Ga", 0.9415, 0.7787, 0.9356], ["O", 0.9259, 0.1926, 0.5068], ["O", 0.3686, 0.3423, 0.9898], ["O", 0.0739, 0.1296, 0.8836], ["O", 0.0668, 0.2163, 0.7383], ["O", 0.7994, 0.8775, 0.6668], ["Si", 0.3593, 0.7425, 0.681], ["Si", 0.4212, 0.3514, 0.7373], ["Si", 0.8696, 0.9538, 0.5803], ["O", 0.4785, 0.7756, 0.8348], ["Si", 0.0454, 0.4937, 0.8697], ["O", 0.064, 0.7209, 0.9644], ["Si", 0.7324, 0.8006, 0.6337], ["O", 0.3519, 0.8386, 0.6463], ["O", 0.7375, 0.2667, 0.4667], ["O", 0.2226, 0.654, 0.4593], ["O", 0.0697, 0.0028, 0.5165], ["O", 0.857, 0.821, 0.8154], ["Si", 0.8347, 0.5484, 0.9259], ["O", 0.6179, 0.6016, 0.9877], ["O", 0.2364, 0.7143, 0.7036], ["O", 0.8475, 0.6074, 0.7819], ["O", 0.1662, 0.2228, 0.8056], ["O", 0.5078, 0.9802, 0.9829], ["O", 0.536, 0.2709, 0.7294], ["O", 0.0167, 0.5252, 0.8242], ["O", 0.5478, 0.1245, 0.526], ["O", 0.5888, 0.8121, 0.6352], ["O", 0.6158, 0.5956, 0.8339], ["O", 0.1315, 0.099, 0.5814], ["O", 0.6714, 0.1319, 0.6671], ["Ga", 0.9757, 0.3121, 0.6329], ["O", 0.3857, 0.8683, 0.5067], ["O", 0.9558, 0.5653, 0.4524], ["O", 0.4369, 0.8094, 0.5767], ["Ga", 0.8564, 0.1134, 0.7643], ["O", 0.7292, 0.2612, 0.5424], ["O", 0.4941, 0.9669, 0.9057], ["Ga", 0.41, 0.9079, 0.9491], ["O", 0.6488, 0.1414, 0.5972], ["O", 0.8204, 0.2803, 0.6328], ["Si", 0.9994, 0.2406, 0.8996], ["O", 0.3442, 0.5682, 0.8341], ["O", 0.6886, 0.1849, 0.8368], ["O", 0.198, 0.2622, 0.5289], ["O", 0.9394, 0.8263, 0.8867], ["Ga", 0.6997, 0.5418, 0.6195], ["O", 0.6856, 0.1212, 0.7662], ["O", 0.9762, 0.4281, 0.7553], ["O", 0.1085, 0.1211, 0.4269], ["O", 0.9093, 0.1309, 0.8141], ["O", 0.3882, 0.4289, 0.6265], ["Si", 0.4172, 0.3005, 0.6095], ["O", 0.6555, 0.9177, 0.7222]]}, "definitions": "The barrier for holes is the channel's valence edge less the insulator's, and that for electrons is the insulator's conduction edge less the channel's. By our own rule, the glass's valence edge passes over one filled level for every 20 anions, which in oxides usually puts it 0.2 to 0.7 eV under the highest, and with nitrogen can put it further. Its conduction edge passes over up to as many empty levels that are spread over fewer than ten atoms.", "run_times": ["r²SCAN and HSE06 on the channel's crystal in our DFT code (8 atoms): 44 s on 16 vCPUs (Intel Xeon).", "melt, quench and vibrations of the glass with PET-MAD, 6 runs (116 atoms): 928 to 2,333 s each on 4 vCPUs (AMD EPYC, Intel Xeon).", "r²SCAN relaxation of the glass in our DFT code, 6 runs (116 atoms): 116 to 770 s each on 16 vCPUs (AMD EPYC, Intel Xeon).", "levels of the glass in our DFT code, once with HSE06 and twice with dielectric-dependent PBE0, 6 runs (116 atoms): 387 to 1,150 s each on 16 vCPUs (AMD EPYC, Intel Xeon).", "melt and quench of the insulator on the channel with PET-MAD, 10 runs (249 atoms): 586 to 1,186 s each on 16 vCPUs (Intel Xeon).", "r²SCAN relaxation of the stack in our DFT code, 10 runs (249 atoms): 223 to 527 s each on 16 vCPUs (AMD EPYC, Intel Xeon)."]}